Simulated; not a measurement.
{"title": "HI turning OH into H₂O, on aminated monoclinic HfO₂(001), with 3.8 bridging NH₂ and 3.8 bridging OH per nm²", "sort": "an anion's removal by an acid", "process": "chemical etching, by neutral molecules or atoms in a vacuum, with no ions, light or solvent", "equation": "*Hf + *OH + HI(g) → *Hf–I + H₂O(g)", "notation": "A star marks an atom that is bound to the rest of the solid, a dot a dangling bond, and (g) one molecule or atom in the gas.", "surface": "aminated monoclinic HfO₂(001), with 3.8 bridging NH₂ and 3.8 bridging OH per nm².", "molecules": ["HI, hydrogen iodide"], "series": [{"series": "A molecule parts over two of the surface's atoms (the proton's relay: none; the surface: aminated monoclinic HfO₂(001), with 3.8 bridging NH₂ and 3.8 bridging OH per nm²; the atoms to which its halves are drawn: Hf and OH)", "what_changes": "the etchant", "here": "HI"}, {"series": "A molecule parts over two of the surface's atoms (the etchant: HI; the proton's relay: none; the atoms to which its halves are drawn: a cation and OH)", "what_changes": "the surface and its site", "here": "aminated monoclinic HfO₂(001), with 3.8 bridging NH₂ and 3.8 bridging OH per nm²; Hf and OH"}], "method": {"slab": "The slab was cut from the bulk crystal, with 4 trilayers, of which the lowest is held. NH₃ was split on it, at places that were sought with the learned potential PET-MAD and ranked in r²SCAN+rVV10. Its back has the same ending, which is held too. For this record DFT relaxed all but the 40 held atoms of the slab's 128 (Hf₃₂N₈H₂₄O₆₄), in a periodic cell of 10.18 by 10.37 Å at 90° (1.06 nm²) that is 27.5 Å high.", "dft": "Plane-wave PAW DFT, with a cutoff of 540 eV (around which the plane waves fade out), the Γ point alone, Gaussian smearing of 0.01 eV and a dipole correction. Each gas is one molecule in a box, at the same cutoff. Structures were converged on r²SCAN+rVV10's own forces, to 0.03 eV/Å unless a doubt says otherwise, by our optimiser, in which a learned potential only chooses the next point. Each energy is then a single point with a search for lower electronic states, magnetic ones included. The values in HSE06-D3(BJ), rev-vdW-DF2, RPBE and ωB97M-V are such single points on r²SCAN+rVV10's structures, and not those methods' own minima or saddles. RPBE has no dispersion term, so can put a state that dispersion binds, as it does a large adsorbed molecule, far too high.", "search": "Paths were searched with the potential PET-MAD (PET-MAD-S 1.6, learned from r²SCAN without spin), with D3(BJ) added. From 4 choices of reacting atoms it relaxed 195 poses with the bonds half made, tried to climb from 4 of them to saddles, and drove the bonds from 42 other starts, and found 16 paths, repeats included. The choices were of these sorts: over two bonded atoms; over two atoms that aren't bonded. 2 of the lowest paths were then tried in DFT. The record gives one that runs downhill from the gas if there is one, and otherwise the lowest, preferring those without side reactions. Each saddle has a negative curvature in DFT, and was followed down on both sides. A lower path, or another reaction altogether, may exist. Any barrier between the gas and the path's start wasn't searched for in DFT. Beside those counts, a second search from 21 new starts, with another learned potential, offered DFT one further path. The lowest product was also sought by a second search, from new starts.", "zero_point_terms": "They are harmonic, from the vibrations of 14 atoms at and around the reacting bonds, with all the others held.", "warnings": "The optimiser's points go through the program's interface for dynamics, which can warn of a trajectory's energy whenever the search jumps to an unrelated structure. A real change of electronic state at a given structure shows against its single point, and is then listed as a doubt."}, "known_errors": ["This sort of step hasn't been checked against measurements. Where 17 saddles from the same search were set against experiments, mostly for small molecules on silicon and metals, r²SCAN+rVV10's energy from the gas was off by 0.38 eV on average (70% of their mean size), and too low in 16.", "In a random 44 steps with a whole barrier, a harder search from another seed moved that by a mean 0.04 eV (3%), and lowered no highest saddle by over 0.05 eV, but in two it found only a barrier 0.3 or 0.5 eV (5 or 48%) higher. Of eight with a partial or stray path, it lowered one by 1.05 eV (75% of those barriers' mean). Of 11 with no barrier, it gave a saddle in one. ", "Energies are electronic ones, extrapolated to no smearing, with no zero-point, thermal or entropy terms and no spin–orbit coupling. They hold for this slab and coverage, and the slab's size wasn't varied for this case."], "doubts": ["Some of these results are doubtful; see the notes after them."], "reacting_bonds": {"mechanism_searched": "The molecule's I goes to Hf. Its H goes to OH, which leaves as H₂O.", "site_and_mechanism": "over two bonded atoms", "bonds_to_form": ["Hf101–I129", "O107–H130"], "bonds_to_break": ["I129–H130"], "bonds_free_to_break_or_stay": ["O107–Hf100", "O107–Hf101"]}, "outcome": "One saddle was found on the path. The step's largest rise is from the path's end to the products apart. No H₂O forms on this path, since its O passes an old proton on as it takes the new one, so the path only splits the acid.", "values": [{"quantity": "barrier, on a path that forms no H₂O", "definition": "The energy of the saddle less that of the path's start.", "eV": {"r²SCAN+rVV10": 0.08, "HSE06-D3(BJ)": 0.09, "rev-vdW-DF2": 0.1, "RPBE": 0.11, "ωB97M-V": 0.28}, "agreement": "The slab's 4 methods with dispersion span 0.20 eV.", "zero_point_term_to_add_eV": {"r²SCAN+rVV10": -0.03}}, {"quantity": "saddle's energy from the gas, on a path that forms no H₂O", "definition": "The energy of the saddle less that of the reactants apart. It's negative where the saddle lies below the gas's level.", "eV": {"r²SCAN+rVV10": -0.24, "rev-vdW-DF2": -0.15, "RPBE": 0.3, "ωB97M-V": -0.03}, "zero_point_term_to_add_eV": {"r²SCAN+rVV10": 0.0}}, {"quantity": "reverse barrier, with further reactions", "definition": "The energy of the saddle less that of the path's end. It isn't that of the equation as written, since other bonds have changed too (in the path's end, H110–O116 formed, and O107–H110 parted).", "eV": {"r²SCAN+rVV10": 1.29, "HSE06-D3(BJ)": 1.41, "rev-vdW-DF2": 1.09, "RPBE": 0.9, "ωB97M-V": 1.53}, "agreement": "The slab's 4 methods with dispersion span 0.44 eV, or 34% of r²SCAN+rVV10's value.", "zero_point_term_to_add_eV": {"r²SCAN+rVV10": -0.15}}, {"quantity": "largest rise, with further reactions", "definition": "Each method's own largest rise from one state to a later one, between the reactants and the products, among the states that it calculated. In r²SCAN+rVV10 it's from the path's end to the products apart. It isn't that of the equation as written, since other bonds have changed too (in the path's end, H110–O116 formed, and O107–H110 parted).", "eV": {"r²SCAN+rVV10": 2.4, "HSE06-D3(BJ)": 2.23, "rev-vdW-DF2": 2.09, "RPBE": 1.25, "ωB97M-V": 2.44}, "agreement": "The slab's 4 methods with dispersion span 0.35 eV, or 15% of r²SCAN+rVV10's value.", "zero_point_term_to_add_eV": {"r²SCAN+rVV10": -0.09}}, {"quantity": "adsorption energy", "definition": "The energy of the path's start less that of the reactants apart. It's negative where the gas binds, before it reacts. Only places near the reacting sites were searched.", "eV": {"HSE06-D3(BJ)": -0.41, "rev-vdW-DF2": -0.25, "RPBE": 0.18, "ωB97M-V": -0.31}, "zero_point_term_to_add_eV": {"r²SCAN+rVV10": 0.03}}, {"quantity": "reaction energy", "definition": "The energy of the products apart less that of the reactants apart. It's negative where the step releases energy. The surface after was relaxed from this path's end, and may not be in its lowest form.", "eV": {"r²SCAN+rVV10": 0.88, "HSE06-D3(BJ)": 0.51, "rev-vdW-DF2": 0.86, "RPBE": 0.64, "ωB97M-V": 0.88}, "agreement": "The slab's 4 methods with dispersion agree on the sign, and span 0.37 eV, or 42% of r²SCAN+rVV10's value. RPBE, without dispersion, has the same sign as r²SCAN+rVV10.", "zero_point_term_to_add_eV": {"r²SCAN+rVV10": 0.06}}, {"quantity": "reaction energy before anything leaves, with further reactions", "definition": "The energy of the path's end less that of the reactants apart. It isn't that of the equation as written, since other bonds have changed too (in the path's end, H110–O116 formed, and O107–H110 parted).", "eV": {"r²SCAN+rVV10": -1.53, "HSE06-D3(BJ)": -1.73, "rev-vdW-DF2": -1.24, "RPBE": -0.61, "ωB97M-V": -1.56}, "agreement": "The slab's 4 methods with dispersion agree on the sign, and span 0.49 eV, or 32% of r²SCAN+rVV10's value. RPBE, without dispersion, has the same sign as r²SCAN+rVV10.", "zero_point_term_to_add_eV": {"r²SCAN+rVV10": 0.15}}, {"quantity": "desorption energy of what leaves, with further reactions", "definition": "The energy of the products apart less that of the path's end. It includes the surface's relaxation afterwards, and no barrier to it was searched for. It isn't that of the equation as written, since other bonds have changed too (in the path's end, H110–O116 formed, and O107–H110 parted).", "eV": {"r²SCAN+rVV10": 2.4, "HSE06-D3(BJ)": 2.23, "rev-vdW-DF2": 2.09, "RPBE": 1.25, "ωB97M-V": 2.44}, "agreement": "The slab's 4 methods with dispersion agree on the sign, and span 0.35 eV, or 15% of r²SCAN+rVV10's value. RPBE, without dispersion, has the same sign as r²SCAN+rVV10.", "zero_point_term_to_add_eV": {"r²SCAN+rVV10": -0.09}}], "notes": ["A separate search over sites and conformers found no product of this equation alone that lies more than 0.05 eV below this path's."], "states": {"about": "All of these are r²SCAN+rVV10's, unless a key names another method. An atom's number is its place in the cell, and a bonded neighbour is any atom within about 1.3 times the sum of the covalent radii, which at a saddle can be a mere contact. Energies count from the surface before the step, with any arriving gas far away. An imaginary wavenumber is from DFT's curvature along a direction that the optimiser's model gave, so its size is a lower limit. Stiff vibrations are the harmonic ones above 1300 cm⁻¹, of the atoms around the reacting bonds alone. A slab's gap and edges are those of the whole thin slab at its k-points, surface states and underside included, so they aren't the material's own. Where a molecule has no bound empty level, its LUMO is a state of its box. The dipole is the whole cell's, and is positive where its positive end is on top.", "in_order": [{"state": "the surface before the step", "is": "a minimum", "lengths_Å": {"O107–Hf100": 2.17, "O107–Hf101": 2.14}, "stiff_vibrations_per_cm": [1563, 3123, 3498, 3581], "bonded_neighbours_Å": {"Hf100": "O113 2.02, O96 2.05, O107 2.17, O91 2.20, O84 2.22, O85 2.27, N119 2.30", "Hf101": "O114 1.98, O89 2.05, O95 2.06, O107 2.14, O88 2.20, N117 2.20", "O107": "H110 0.99, Hf101 2.14, Hf100 2.17"}, "bader_charges_e": {"Hf100": 2.7, "Hf101": 2.66, "O107": -1.34}, "gap_eV": {"r²SCAN+rVV10": 4.27, "HSE06-D3(BJ)": 5.37}, "band_edges_from_the_vacuum_eV": {"r²SCAN+rVV10": {"highest_filled": -6.02, "lowest_empty": -1.75}, "HSE06-D3(BJ)": {"highest_filled": -6.7, "lowest_empty": -1.33}}, "dipole_e_Å": -0.01}, {"state": "the arriving gas", "is": "a molecule of HI", "lengths_Å": {"I129–H130": 1.61}, "stiff_vibrations_per_cm": [2322], "bonded_neighbours_Å": {"I129": "H130 1.61", "H130": "I129 1.61"}, "bader_charges_e": {"I129": 0.06, "H130": -0.06}, "homo_lumo_gap_eV": {"r²SCAN+rVV10": 5.62, "HSE06-D3(BJ)": 6.19}}, {"state": "the path's start", "is": "a minimum", "lengths_Å": {"Hf101–I129": 3.99, "O107–H130": 2.17, "I129–H130": 1.63, "O107–Hf100": 2.19, "O107–Hf101": 2.16}, "stiff_vibrations_per_cm": [1562, 2154, 2990, 3500, 3576], "bonded_neighbours_Å": {"Hf100": "O113 2.02, O96 2.05, O107 2.19, O91 2.21, O84 2.22, O85 2.26, N119 2.30", "Hf101": "O114 1.97, O89 2.05, O95 2.06, O107 2.16, O88 2.20, N117 2.20", "O107": "H110 1.00, Hf101 2.16, Hf100 2.19", "I129": "H130 1.63", "H130": "I129 1.63"}, "bader_charges_e": {"Hf100": 2.69, "Hf101": 2.65, "O107": -1.34, "I129": 0.01, "H130": -0.01, "sum over the atoms from the gas": 0.0}, "gap_eV": {"r²SCAN+rVV10": 4.27, "HSE06-D3(BJ)": 5.37}, "dipole_e_Å": -0.1}, {"state": "the saddle", "is": "a saddle", "energy_eV": -0.24, "lengths_Å": {"Hf101–I129": 4.07, "O107–H130": 1.37, "I129–H130": 1.81, "O107–Hf100": 2.28, "O107–Hf101": 2.2}, "angles_deg": {"H130–I129–Hf101": 34, "O107–Hf101–I129": 50, "I129–H130–O107": 168, "Hf100–O107–H130": 116, "Hf101–O107–H130": 100}, "imaginary_wavenumber_per_cm": 379, "stiff_vibrations_per_cm": [1356, 1566, 2465, 3493, 3563], "bonded_neighbours_Å": {"Hf100": "O113 2.00, O96 2.05, O91 2.21, O84 2.23, O85 2.23, O107 2.28, N119 2.28", "Hf101": "O114 1.96, O89 2.05, O95 2.06, O88 2.19, O107 2.20, N117 2.20", "O107": "H110 1.03, Hf101 2.20, Hf100 2.28", "I129": "H130 1.81", "H130": "I129 1.81"}, "bader_charges_e": {"Hf100": 2.69, "Hf101": 2.65, "O107": -1.3, "I129": -0.41, "H130": 0.29}, "gap_eV": {"r²SCAN+rVV10": 3.56, "HSE06-D3(BJ)": 4.4}, "dipole_e_Å": -0.64}, {"state": "the path's end", "is": "a minimum", "energy_eV": -1.53, "lengths_Å": {"Hf101–I129": 3.27, "O107–H130": 0.97, "I129–H130": 2.51, "O107–Hf100": 2.1, "O107–Hf101": 2.17}, "stiff_vibrations_per_cm": [1568, 3312, 3497, 3558, 3572], "bonded_neighbours_Å": {"Hf100": "O113 2.01, O96 2.05, O107 2.10, O84 2.21, O91 2.21, O85 2.25, N119 2.35", "Hf101": "O114 1.98, O95 2.08, O89 2.10, O107 2.17, O88 2.25, N117 2.22, I129 3.27", "O107": "H130 0.97, Hf100 2.10, Hf101 2.17", "I129": "Hf101 3.27", "H130": "O107 0.97"}, "bader_charges_e": {"Hf100": 2.7, "Hf101": 2.65, "O107": -1.31, "I129": -0.68, "H130": 0.57}, "gap_eV": {"r²SCAN+rVV10": 3.66, "HSE06-D3(BJ)": 4.48}, "dipole_e_Å": -0.48, "other_bonds_since_the_reactants": "H110–O116 formed, and O107–H110 parted"}, {"state": "the surface after the step", "is": "a minimum", "lengths_Å": {"Hf101–I129": 2.95}, "stiff_vibrations_per_cm": [1561, 3478, 3546], "bonded_neighbours_Å": {"Hf100": "O113 1.98, O96 2.01, O85 2.12, O84 2.17, O91 2.19, N119 2.16", "Hf101": "O114 1.90, O95 2.07, O89 2.15, O88 2.24, N117 2.19, I129 2.95", "I129": "Hf101 2.95"}, "bader_charges_e": {"Hf100": 2.65, "Hf101": 2.54, "I129": -0.65}, "gap_eV": {"r²SCAN+rVV10": 3.3, "HSE06-D3(BJ)": 4.12}, "band_edges_from_the_vacuum_eV": {"r²SCAN+rVV10": {"highest_filled": -5.95, "lowest_empty": -2.65}, "HSE06-D3(BJ)": {"highest_filled": -6.37, "lowest_empty": -2.25}}, "dipole_e_Å": -0.55}, {"state": "the leaving gas", "is": "a molecule of H₂O", "lengths_Å": {"O107–H130": 0.96}, "stiff_vibrations_per_cm": [1642, 3810, 3913], "bonded_neighbours_Å": {"O107": "H130 0.96, H110 0.96", "H130": "O107 0.96"}, "bader_charges_e": {"O107": -1.13, "H130": 0.57}, "homo_lumo_gap_eV": {"r²SCAN+rVV10": 7.22, "HSE06-D3(BJ)": 7.97}}]}, "structures": {"about": "Positions in Å of the reacting groups and the atoms that hold them, with the vacuum along +z. The minima and saddles are r²SCAN+rVV10's. The slab is periodic in its plane, so two bonded atoms may be printed a cell apart.", "the path's start": "O84 0.89 8.66 14.05; O85 2.71 6.46 14.62; O88 -2.38 11.65 14.61; O89 -1.90 9.13 14.91; O91 3.19 9.12 14.90; O95 -0.13 12.18 15.75; O96 -0.13 7.00 15.76; Hf100 1.68 7.94 16.00; Hf101 -1.35 10.59 16.24; O107 0.52 9.64 16.73; H110 1.17 10.38 16.94; O113 2.32 6.40 17.14; O114 -2.80 11.58 17.13; O116 2.31 11.58 17.12; N117 -2.11 9.00 17.56; N119 2.99 9.00 17.56; I129 -0.06 11.38 19.94; H130 0.19 10.25 18.79", "the saddle": "O84 0.87 8.71 14.11; O85 2.70 6.47 14.62; O88 -2.39 11.65 14.62; O89 -1.91 9.13 14.91; O91 3.19 9.12 14.90; O95 -0.13 12.15 15.74; O96 -0.12 7.01 15.79; Hf100 1.71 7.91 16.01; Hf101 -1.38 10.60 16.25; O107 0.53 9.67 16.85; H110 1.21 10.44 16.93; O113 2.32 6.38 17.15; O114 -2.81 11.59 17.14; O116 2.27 11.54 17.08; N117 -2.14 8.98 17.54; N119 3.01 8.99 17.54; I129 0.23 10.12 19.96; H130 0.37 9.70 18.21", "the path's end": "O84 0.89 8.67 14.04; O85 2.72 6.46 14.59; O88 -2.37 11.66 14.63; O89 -1.88 9.15 14.95; O91 3.21 9.11 14.89; O95 -0.11 12.17 15.72; O96 -0.10 6.93 15.69; Hf100 1.68 7.91 15.96; Hf101 -1.35 10.62 16.35; O107 0.46 9.47 16.67; H110 1.94 11.55 18.06; O113 2.33 6.41 17.13; O114 -2.92 11.56 17.11; O116 2.40 11.64 17.19; N117 -2.20 8.99 17.59; N119 2.98 9.03 17.57; I129 -0.12 11.43 19.27; H130 0.71 9.80 17.55"}, "notes_on_the_results": {"doubts": ["By the path's end, H110–O116 formed, and O107–H110 parted too. The equation doesn't show that, and the energies include it."]}, "run_times": ["search for the step's paths with the learned potential PET-MAD and D3(BJ) (130 atoms): 6,102 s on 16 vCPUs (AMD EPYC).", "starts for a second search with the learned potential PET-MAD and D3(BJ) (130 atoms): 297 s on 8 vCPUs (Intel Xeon).", "searches for saddles and their ends with a learned potential, and not DFT (130 atoms): 24 s on one shared H100.", "single points on a second search's paths with the learned potential PET-MAD and D3(BJ) (130 atoms): 148 s on 4 vCPUs (AMD EPYC).", "r²SCAN+rVV10 relaxation, with the learned potential PET-MAD choosing the steps, 6 runs (127 to 130 atoms): 47 to 151 s each on 16 vCPUs (AMD EPYC, Intel Xeon, Intel Xeon 6975P-C).", "r²SCAN+rVV10 single point, with a search for lower electronic states, 9 runs (127 to 130 atoms): 90 to 197 s each on 16 vCPUs (AMD EPYC, Intel Xeon, Intel Xeon 6975P-C).", "r²SCAN+rVV10 relaxation of a molecule in the DFT code, with the learned potential PET-MAD choosing the steps, 2 runs (2 to 3 atoms): 12 to 13 s each on 8 vCPUs (AMD EPYC).", "r²SCAN+rVV10 single point of a molecule in the DFT code, with a search for lower electronic states, 2 runs (2 to 3 atoms): 15 to 16 s each on 8 vCPUs (AMD EPYC).", "r²SCAN+rVV10 search for saddles and their ends in the DFT code, with the learned potential PET-MAD choosing the steps (130 atoms): 712 s on 16 vCPUs (Intel Xeon).", "search for the lowest product with the learned potential PET-MAD and D3(BJ) (130 atoms): 473 s on 16 vCPUs (AMD EPYC).", "first guesses at the step's saddles with the learned potential PET-MAD and D3(BJ) (130 atoms): 508 s on 16 vCPUs (AMD EPYC).", "relaxations with a learned potential, and not DFT (127 atoms): 25 s on one shared H100.", "checks of the proposed structures with the learned potential PET-MAD and D3(BJ) (130 atoms): 50 s on 8 vCPUs (AMD EPYC).", "relaxations with the learned potential PET-MAD and D3(BJ) (127 atoms): 47 s on 8 vCPUs (Intel Xeon).", "rev-vdW-DF2 single point of a molecule in the DFT code, with a search for lower electronic states, 2 runs (2 to 3 atoms): 14 to 21 s each on 8 vCPUs (AMD EPYC).", "RPBE single point of a molecule in the DFT code, with a search for lower electronic states, 2 runs (2 to 3 atoms): 9 to 13 s each on 8 vCPUs (AMD EPYC).", "HSE06-D3(BJ) single point of a molecule in the DFT code, with a search for lower electronic states, 2 runs (2 to 3 atoms): 14 to 21 s each on 8 vCPUs (AMD EPYC).", "ωB97M-V single point of a molecule in the DFT code, with a search for lower electronic states, 2 runs (2 to 3 atoms): 48 to 72 s each on 8 vCPUs (AMD EPYC, Intel Xeon).", "rev-vdW-DF2 single point, with a search for lower electronic states (128 atoms): 61 s on 16 vCPUs (AMD EPYC).", "RPBE single point, with a search for lower electronic states (128 atoms): 48 s on 16 vCPUs (AMD EPYC).", "HSE06-D3(BJ) single point, with a search for lower electronic states (128 atoms): 27 s on one H100.", "ωB97M-V single point, with a search for lower electronic states (128 atoms): 44 s on one H100.", "rev-vdW-DF2 single points on 4 structures in the DFT code, with a search for lower electronic states (130 atoms): 386 s on 16 vCPUs (Intel Xeon).", "RPBE single points on 4 structures in the DFT code, with a search for lower electronic states (130 atoms): 253 s on 16 vCPUs (AMD EPYC).", "HSE06-D3(BJ) single points on 4 structures in the DFT code, with a search for lower electronic states (130 atoms): 87 s on one H200.", "ωB97M-V single points on 4 structures in the DFT code, with a search for lower electronic states (130 atoms): 134 s on one H200.", "r²SCAN+rVV10 force constants by finite differences in the DFT code, 5 runs (127 to 130 atoms): 1,239 to 1,450 s each on 16 vCPUs (AMD EPYC 9755).", "r²SCAN+rVV10 force constants by finite differences in the DFT code, 2 runs (2 to 3 atoms): 31 to 73 s each on 8 vCPUs (AMD EPYC, Intel Xeon)."]}